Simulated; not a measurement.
{"step": "COOH* → CO2* + H*", "face": "Ru(10-15)", "about": "Part of a network of reactions for the thermal atomic layer deposition of Ru on itself. The slab was cut from the crystal at rev-vdW-DF2's lattice (a = 2.711, c = 4.276 Å), and is 7.2 Å thick, with its lowest 50% of atoms held. It has narrow (0001) terraces, between steps of both close-packed sorts. In rev-vdW-DF2's tests of this slab with Cl, CO and an adatom, a finer k-mesh than the energies' moved an energy of adsorption by up to 0.01 eV (0.6%), a wider cell (where the site was the same) by 0.01 eV (0.6%), and more held layers by 0.13 eV (7.0%), where the percentages are of those energies' mean size.", "method": "Plane-wave PAW DFT in our DFT code. rev-vdW-DF2 made the structures and vibrations, from starts that learned potentials proposed, and r²SCAN+rVV10, optB88-vdW and RPBE are single points on those structures. optB88-vdW is close kin to rev-vdW-DF2, so their agreement shows little, and RPBE has no dispersion, so it binds large fragments too weakly. A star marks what is adsorbed. Each fragment is alone in its cell on a clean face, where a film that grows is crowded and rough. Energies are electronic, with no zero-point energy unless they say so. The slab is Ru80, with its lowest 40 atoms held, in a cell of 1.35 nm² by 22.5 Å, with a dipole correction. Its k-mesh is 2×2 shifted for structures and 3×3 for energies, which are extrapolated from a Gaussian smearing of 0.2 eV. Each energy had a search for lower electronic states. rev-vdW-DF2's also tested for a magnet, and the other methods have spin only where it found one. Wavenumbers are with the slab held still, so by the reduced mass the stretch of a bond to one of its atoms is too low, by up to about half where that atom is much the lighter. Reactants and products are each at their lowest found, and apart, from runs that aren't among those timed here. Atoms count as bonded within 1.22 times the sum of their covalent radii plus 0.1 Å, and hollows of different stacking aren't told apart.", "search": "The learned potential PET-MAD began 18 scans and 40 guesses with the bonds half made, and refined the lowest, which it also tried at 24 other places. Another learned potential climbed from 32 copies of the lowest tops. DFT tried 3 of the lowest paths, and a lower one may exist. Moves between sites and conformers are taken to be faster than the step. One calculator jumped between all these structures, which is the likely cause of any warning on its trajectory's energy.", "known_errors": ["Against 15 barriers of small molecules on Ru, Rh, Ir and NiAl, derived from measurements (three are those of functionals that match molecular beams, one of them RPBE), the mean absolute error was 0.41 eV (46% of the mean size) in rev-vdW-DF2, 0.50 (55%) in r²SCAN+rVV10, 0.35 (39%) in optB88-vdW and 0.16 (18%) in RPBE. On average rev-vdW-DF2 put the 7 from the gas 0.56 eV (77%) too low, the 5 splittings on the surface 0.29 eV (31%) too low and the 3 recombinations 0.28 eV (22%) too high. In rev-vdW-DF2, 29 differences between them of over 0.2 eV (0.87 on average) were 58% off, and 86% had the right sign. So rev-vdW-DF2 missed our pass mark (0.2 eV and 25%, with differences under 50% off and 85% right in sign). RPBE met it. Trends between faces are barely tested. No measured case had a halogen, a precursor or a large ligand, or was on Mo or a silicide.", "A random 162 steps were searched again on PET-MAD alone, about three times as hard and from another seed. In rev-vdW-DF2 its top was over 0.1 eV lower (about 14% of a typical barrier) in 24, and that much higher in 11. Only 10 of the lower ones were converged saddles that lead to the products, and those were at most 0.5 eV lower.", "As a test of the program alone, VASP made r²SCAN+rVV10 single points on the same structures for 1099 steps of smaller fragments without spin. Its barriers differed from our DFT code's by a mean 0.004 eV (0.6% of their mean size), and by at most 0.03."], "outcome": "The top is a saddle that was converged on DFT's forces, with a negative curvature along its mode. DFT relaxations from its two sides gave the structures before and after it. Those could stop at 0.05 eV/Å, so either may be a shelf and no true minimum.", "top_above_the_reactants_eV": {"rev-vdW-DF2": 0.75, "r²SCAN+rVV10": 0.75, "optB88-vdW": 0.8, "RPBE": 1.05, "range": "0.30 eV, 36% of their mean size (0.05 eV without RPBE)"}, "reaction_energy_eV": {"rev-vdW-DF2": -0.62, "r²SCAN+rVV10": -0.78, "optB88-vdW": -0.56, "RPBE": -0.18, "range": "0.60 eV, 112% of their mean size (0.22 eV without RPBE)", "signs": "agree"}, "rates": {"about": "By transition-state theory, at kT/h over the highest in free energy of the top and the two sides, with no tunnelling, diffusion or count of equivalent paths. Where two fragments meet, a constant is per site, and is to be multiplied by both coverages. The adsorbate's atoms vibrate harmonically on a rigid slab, with imaginary modes and those under 50 cm⁻¹ raised to that, which understates the entropy of what is loosely bound.", "°C": [200, 300, 400], "forward": {"rev-vdW-DF2_zero_point_change_to_the_top_eV": -0.23, "rev-vdW-DF2_prefactor_over_the_top_at_300_°C_per_s": "6.7e+12", "log10_rate_constant_per_s": {"rev-vdW-DF2": [7.2, 8.3, 9.0], "r²SCAN+rVV10": [7.2, 8.2, 9.0], "optB88-vdW": [6.6, 7.7, 8.6], "RPBE": [4.0, 5.6, 6.7], "range": [3.2, 2.7, 2.3], "range_without_RPBE": [0.6, 0.6, 0.4]}}, "backward": {"rev-vdW-DF2_zero_point_change_to_the_top_eV": -0.07, "rev-vdW-DF2_prefactor_over_the_top_at_300_°C_per_s": "3.3e+13", "log10_rate_constant_per_s": {"rev-vdW-DF2": [-0.4, 2.1, 3.9], "r²SCAN+rVV10": [-2.2, 0.6, 2.6], "optB88-vdW": [-0.4, 2.1, 3.8], "RPBE": [1.0, 3.3, 4.9], "range": [3.2, 2.7, 2.3], "range_without_RPBE": [1.8, 1.5, 1.3]}}}, "in_rev-vdW-DF2": {"apart": {"COOH*": "O to 1 Ru; C to 1 Ru", "H*": "H to 2 Ru", "CO2*": "O to 1 Ru; C to 1 Ru; O to 2 Ru"}, "along_the_path": {"before": {"eV_against_the_top_on_the_structures_mesh": -0.44, "parting_O3–H4_Å": 1.01, "bonded": "O to 1 Ru; C to 1 Ru"}, "top": {"eV_against_the_top_on_the_structures_mesh": 0.0, "parting_O3–H4_Å": 1.41, "bonded": "O to 1 Ru; C to 1 Ru"}, "after": {"eV_against_the_top_on_the_structures_mesh": -1.3, "parting_O3–H4_Å": 3.28, "bonded": "O to 1 Ru (×2); C to 1 Ru; H to 3 Ru"}}, "at_the_top": {"bonds_to_the_slab_Å": {"O1–Ru(s)": [2.02], "C2–Ru(s)": [2.1]}, "own_bonds_Å": {"O1–C2": 1.3, "C2–O3": 1.28}, "bader_charge_e": -0.72, "bader_charges_e": {"O1": -1.05, "C2": 1.26, "O3": -1.04, "H4": 0.11}, "work_function_eV": {"clean": 4.87, "with_it": 5.15}, "d_band_centre_of_the_bonded_atoms_when_clean_eV": -1.42, "largest_move_of_a_slab_atom_Å": 0.17, "wavenumbers_cm-1": "1197i 34 96 199 306 385 507 551 748 902 1154 1345", "structure_Å": "O1 0.00 0.00 1.38; C2 -1.15 -0.12 0.77; O3 -2.18 -0.24 1.52; H4 -3.33 -0.35 0.71; Ru(s) 1.33 0.15 -0.13; Ru(s) -1.03 -0.11 -1.32"}}, "run_times": ["a search for a fragment's poses with the learned potential PET-MAD (84 atoms): 868 s on 16 vCPUs (Intel Xeon).", "a search for a step's saddles with the learned potential PET-MAD (84 atoms): 915 s on 16 vCPUs (AMD EPYC).", "rev-vdW-DF2 search for a saddle and its ends in our DFT code, with the learned potential PET-MAD choosing the steps (84 atoms): 1,311 s on 16 vCPUs (Intel Xeon).", "rev-vdW-DF2 relaxation of a slab in our DFT code (80 atoms): 45 s on 16 vCPUs (AMD EPYC).", "rev-vdW-DF2 single point on a slab in our DFT code, with a search for lower electronic states, 3 runs (80 to 84 atoms): 29 to 407 s each on 16 vCPUs (AMD EPYC).", "r²SCAN+rVV10 single point on a slab in our DFT code, with a search for lower electronic states, 2 runs (80 to 84 atoms): 156 to 353 s each on 16 vCPUs (AMD EPYC, Intel Xeon).", "optB88-vdW single point on a slab in our DFT code, with a search for lower electronic states, 2 runs (80 to 84 atoms): 52 to 54 s each on 16 vCPUs (AMD EPYC).", "RPBE single point on a slab in our DFT code, with a search for lower electronic states, 2 runs (80 to 84 atoms): 37 to 65 s each on 16 vCPUs (AMD EPYC).", "searches for saddles and their ends with a learned potential, and not DFT (84 atoms): 20 s on one shared H100.", "rev-vdW-DF2 force constants of an adsorbate by finite differences in our DFT code (84 atoms): 923 s on 16 vCPUs (Intel Xeon)."]}